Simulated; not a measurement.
{"property": "hyperfine couplings of a paramagnetic defect, as ESR and ENDOR would see them", "host": "silicon", "formula": "Si", "defect": "Cr on a site of Si", "symbol": "Cr_Si", "charge": 0, "spin_S": "1", "method": "Every coupling is calculated by DFT, and not measured, in the plane-wave PAW program VASP 6.6.1 (a patched build), with the tensors as in Szász, Hornos, Marsman and Gali (Phys. Rev. B 88, 075202). Each is under its method's name: the screened hybrid HSE06; DD-PBE0, an unscreened hybrid with a share of 1/ε∞ = 0.089 of exact exchange (with ε∞ from HSE06 in our DFT code); the meta-GGA r²SCAN; or the GGA PBEsol. With less exact exchange a trapped carrier tends to spread further. The cell has 216 sites, on r²SCAN's lattice from our DFT code, with the Γ point alone, a cutoff of 400 eV and the PAW files Cr_pv and Si_GW. The starting structure and the spin came from an earlier search over sites, shapes and spins, in r²SCAN and HSE06 in our DFT code. HSE06 relaxed it at that spin, aiming at forces under 0.05 eV/Å. Each method was then made self-consistent at that one structure and spin, from HSE06's orbitals. To show the one k-point's error, which is probably smaller in the hybrids, PBEsol was also run on a 2×2×2 Monkhorst–Pack mesh. The contact term includes VASP's perturbative term for the core's polarisation at Cr, which VASP finds with a GGA's potential in every method. It leaves out the frozen core's polarisation at Si. No zero-field splitting is given, since this method can't give one for spins on heavier atoms or on separate anions. The calculation is scalar-relativistic, with no spin–orbit coupling, and so has no g shift and no orbital term. It has no vibrations either. Nuclear spins, moments and abundances are from EasySpin's table, after Stone (IAEA INDC(NDS)-0658 and 0650).", "lab_check": "For transition-metal guests' own nuclei, the method missed its check against 28 measured couplings: HSE06's median error in a coupling's size was 39%, with 8 within 30%. DD-PBE0's was 39%, r²SCAN's 51% and PBEsol's 48%. Even the 16 d³ and d⁵ ions of V to Fe, which have little orbital moment, were all too small in size in HSE06, by 30 to 57%. The 5 d⁷ and d⁸ ions of Co, Ni and Cu, whose orbital term is left out, were all too large, by 15 to 216%. For nuclei other than transition-metal guests' own, the method passed its check against 73 measured couplings of 45 centres: HSE06's median error in a coupling's size was 7%, with 65 within 30%. DD-PBE0's was 7%, r²SCAN's 10% and PBEsol's 19%. HSE06's median error in 16 measured quadrupole couplings' sizes was 8%, and 58 of 71 centres had the point group of their source's model. Signs weren't checked, and many of the measured values were read from abstracts or from others' tables. Another 8 measured centres have no finished calculation.", "known_error": "In tests in HSE06 on a few centres, the largest coupling of the atom with the most spin changed by up to 7% in a cell twice as large (5 centres, in SiC, AlN, Si₃N₄ and HfO₂), by up to 3% with a higher cutoff and finer grids (9 centres), and by under 1% when relaxed further (10). In the first two of those tests, weaker couplings changed by up to 11% and 6%. All of those were at the Γ point. For five more centres in smaller cells of InGaZnO₄, In₂O₃ and ZnO, three of them at a mean-value point, the higher cutoff and finer grids changed none by over 4%. In narrower gaps the spin reaches further, and the errors are larger: for Se⁺ in Si, in PBEsol, 512 sites on a mesh changed the nearest Si's coupling by about 20%, and a weaker one by over a factor of two. Each PAW file was tested on a few small radicals or free ions, against all-electron X2C in PySCF in the same functional, with the coupling's operator by our own code. Each isotope below has VASP's error in a for the worst test with s-like spin, and for the worst with pure p or d spin, whose a comes from polarisation alone, where there was such a test. Those errors are percentages of the all-electron HSE06 value, and a positive one lies on the side away from zero. With p or d spin, much of r²SCAN's and PBEsol's difference from HSE06 in a is this error in the core's treatment, so b and the atoms' spins compare the functionals more fairly. The field gradients weren't tested in that way. Quadrupole couplings of B, Zn, Ga, Ge and In may be somewhat off. Searching 47 defects again, with three times the random moves, found a state that was over 0.1 eV lower at 5 of their 154 stable charges (3%), all in oxides.", "definitions": "Couplings are for H = S·A·I, with the state's whole spin S, and include the sign of the isotope's magnetic moment. The isotropic part a is the contact term. The axial part b is half of the dipolar principal value of largest size, so an axial tensor has a + 2b along its axis and a − b across it. At g = 2, 28.0 MHz splits a line by 1 mT. Vzz is the electric field gradient's principal value of largest size, and η is |Vxx − Vyy|/|Vzz|. In the methods other than HSE06, b and Vzz are from the principal values whose axes lie nearest to HSE06's. An atom's spin is the net spin, in electrons, of all the space that is nearer to it than to any other atom, so a vacancy's is shared among its neighbours. The parts by angular momentum are those within its PAW sphere, which misses much of a diffuse orbital and can take in some of a neighbour's. Places are in Å from the defect's middle. They and the axes are in the Cartesian frame of the primitive cell below. A small v is a vacancy.", "notes": ["In HSE06 the opposed spins add to -1.19, with up to -0.21 on one atom. If that is a further unpaired electron, and not just polarisation, one determinant isn't a pure spin state, and these couplings lack the projection on to one, which can change them by a third or more.", "Spin lies in the d shell of Cr. Except in high-spin d⁵ and octahedral d³, the missing orbital term can change its couplings by up to a factor of three, or even their sign."], "structure_in_HSE06": {"in_words": "One Cr lies on a 4-fold site of Si, with 4 Si at 2.44 to 2.45 Å.", "atoms_as_element_x_y_z_spin": ["Cr 0.00 0.00 0.00 3.41", "Si 1.40 1.40 1.43 -0.21", "Si 1.40 -1.43 -1.40 -0.21", "Si -1.43 1.40 -1.40 -0.21", "Si -1.41 -1.41 1.41 -0.21"]}, "spin_on_all_atoms_by_element": {"HSE06": {"Cr": 3.41, "Si": -1.41}, "DD-PBE0": {"Cr": 3.0, "Si": -1.0}, "r²SCAN": {"Cr": 3.06, "Si": -1.06}, "PBEsol": {"Cr": 2.68, "Si": -0.68}, "PBEsol on the mesh": {"Cr": 2.7, "Si": -0.7}}, "isotopes": {"⁵³Cr": {"I": "3/2", "γ/2π_MHz/T": -2.411, "Q_barn": -0.15, "natural_abundance_percent": 9.501, "tests_on_radicals": {"with pure d spin": {"all_electron_a_in_HSE06_MHz": 62.9, "VASP's_error_percent": {"HSE06": 1, "r²SCAN": 27, "PBEsol": 7}}}}, "²⁹Si": {"I": "1/2", "γ/2π_MHz/T": -8.465, "natural_abundance_percent": 4.6832, "tests_on_radicals": {"with s-like spin": {"all_electron_a_in_HSE06_MHz": -416, "VASP's_error_percent": {"HSE06": 1, "r²SCAN": -5, "PBEsol": 2}}, "with pure p spin": {"all_electron_a_in_HSE06_MHz": -145, "VASP's_error_percent": {"HSE06": 3, "r²SCAN": -15, "PBEsol": 8}}, "VASP's_error_in_b_in_HSE06_percent": -1}}}, "about_the_shells": "No symmetry was imposed on the runs. The approximate point group has those of the crystal's operations that keep the nearby atoms within 0.07 Å (0.2 Å in a flexible network, if its bonds match), and the main spins and their couplings within 15%, in HSE06 or on a mesh if one was run. Spins and tensors are averaged over it, since the supercell and its k-point often have less symmetry than the defect. Where they split like nuclei by more than that, the group found is too low. A shell is the nuclei of one element that lie about as far from the defect's middle and whose principal values match within about 5% of the largest, by symmetry or by chance. Its values are their mean, and its place, neighbours and axis are those of one of them. Only the defect's own atoms, those with the most spin and the most strongly coupled are given, and none that lies nearly as close to the defect's image in the next cell. The values are for one frozen structure, whose spin can be gathered on fewer atoms than ESR finds. A real centre that hops or tunnels between like distortions shows their average, and one on another of the host's sites may differ.", "approximate_point_group": "Td", "shells": [{"nucleus": "⁵³Cr", "count": 1, "role": "the defect's own and the one with the most spin in HSE06", "place_Å": "0.00 0.00 0.00", "neighbours": "4 Si at 2.44 to 2.45 Å", "spin_on_each_atom": {"HSE06": 3.407, "DD-PBE0": 3.001, "r²SCAN": 3.055, "PBEsol": 2.683, "PBEsol on the mesh": 2.698}, "spin_in_its_sphere_in_HSE06": {"s": 0.045, "p": -0.047, "d": 3.275}, "isotropic_a_MHz": {"HSE06": 10.2, "DD-PBE0": 9.13, "r²SCAN": -11.7, "PBEsol": 10.0, "PBEsol on the mesh": 9.9}, "core's_part_of_a_in_HSE06_MHz": 95.1, "axial_b_MHz": {"HSE06": 0.0, "DD-PBE0": 0.0, "r²SCAN": 0.0, "PBEsol": 0.0, "PBEsol on the mesh": 0.0}, "principal_values_in_HSE06_MHz": [10.2, 10.2, 10.2], "quadrupole_coupling_eQVzz/h_MHz": {"HSE06": 0.0, "DD-PBE0": 0.0, "r²SCAN": 0.0, "PBEsol": 0.0, "PBEsol on the mesh": 0.0}}, {"nucleus": "²⁹Si", "count": 4, "place_Å": "1.40 -1.43 -1.40", "from_the_nearest_atom_with_the_most_spin_Å": 2.44, "neighbours": "3 Si at 2.35 Å and 1 Cr at 2.44 Å", "spin_on_each_atom": {"HSE06": -0.21, "DD-PBE0": -0.141, "r²SCAN": -0.154, "PBEsol": -0.086, "PBEsol on the mesh": -0.095}, "spin_in_its_sphere_in_HSE06": {"s": -0.021, "p": -0.1, "d": 0.006}, "isotropic_a_MHz": {"HSE06": 89.8, "DD-PBE0": 65.4, "r²SCAN": 74.5, "PBEsol": 52.7, "PBEsol on the mesh": 53.4}, "axial_b_MHz": {"HSE06": 12.4, "DD-PBE0": 8.56, "r²SCAN": 9.04, "PBEsol": 5.6, "PBEsol on the mesh": 6.04}, "principal_values_in_HSE06_MHz": [115, 77.4, 77.4], "axis_of_b_in_HSE06": "0.58 -0.58 -0.58"}, {"nucleus": "²⁹Si", "count": 12, "place_Å": "-0.02 -2.75 -2.72", "from_the_nearest_atom_with_the_most_spin_Å": 3.87, "neighbours": "4 Si at 2.35 to 2.36 Å", "spin_on_each_atom": {"HSE06": -0.012, "DD-PBE0": -0.007, "r²SCAN": -0.005, "PBEsol": -0.004, "PBEsol on the mesh": -0.004}, "spin_in_its_sphere_in_HSE06": {"s": 0.001, "p": -0.002, "d": -0.002}, "isotropic_a_MHz": {"HSE06": -6.89, "DD-PBE0": -7.91, "r²SCAN": -8.24, "PBEsol": -9.56, "PBEsol on the mesh": -7.73}, "axial_b_MHz": {"HSE06": 0.3, "DD-PBE0": 0.08, "r²SCAN": 0.0, "PBEsol": -0.1, "PBEsol on the mesh": -0.17}, "principal_values_in_HSE06_MHz": [-7.37, -7.01, -6.28], "axis_of_b_in_HSE06": "0.51 0.61 0.61"}, {"nucleus": "²⁹Si", "count": 12, "place_Å": "-4.11 4.08 -1.35", "from_the_nearest_atom_with_the_most_spin_Å": 5.95, "neighbours": "4 Si at 2.35 to 2.36 Å", "spin_on_each_atom": {"HSE06": -0.017, "DD-PBE0": -0.013, "r²SCAN": -0.013, "PBEsol": -0.009, "PBEsol on the mesh": -0.009}, "spin_in_its_sphere_in_HSE06": {"s": -0.001, "p": -0.007, "d": -0.001}, "isotropic_a_MHz": {"HSE06": 4.98, "DD-PBE0": 3.11, "r²SCAN": 4.34, "PBEsol": 1.99, "PBEsol on the mesh": 2.75}, "axial_b_MHz": {"HSE06": 1.11, "DD-PBE0": 0.79, "r²SCAN": 0.84, "PBEsol": 0.53, "PBEsol on the mesh": 0.55}, "principal_values_in_HSE06_MHz": [7.2, 3.94, 3.81], "axis_of_b_in_HSE06": "0.59 -0.59 0.54"}], "agreement_between_methods": {"about": "Each is against HSE06. The overlap is 1 − Σ|s − s′|/Σ(|s| + |s′|) over all atoms, and is 1 where their spins are the same. The counts and the mean are over the shells above that have a principal value of 5 MHz or more in HSE06, and the mean is of the changes' sizes, in the principal value whose axis lies nearest to that of HSE06's largest.", "DD-PBE0": {"overlap_of_the_atoms'_spins": 0.9, "shells_with_the_same_sign_of_a": "4 of 4", "same_strongest_shell": true, "mean_change_in_the_largest_principal_value_percent": 21}, "r²SCAN": {"overlap_of_the_atoms'_spins": 0.92, "shells_with_the_same_sign_of_a": "3 of 4", "same_strongest_shell": true, "mean_change_in_the_largest_principal_value_percent": 66}, "PBEsol": {"overlap_of_the_atoms'_spins": 0.81, "shells_with_the_same_sign_of_a": "4 of 4", "same_strongest_shell": true, "mean_change_in_the_largest_principal_value_percent": 33}}, "host_crystal": {"space_group": "Fd-3m", "primitive_cell_Å": ["0.0000 2.7221 -2.7221", "-2.7221 -2.7221 0.0000", "0.0000 2.7221 2.7221"], "supercell_matrix": [[-3, -6, -3], [-3, 0, 3], [-3, 0, -3]], "nearest_image_Å": 16.3}, "run_times": ["a rough start in PBEsol or PBEsol+U, an HSE06 relaxation, and the couplings in HSE06 and then in the three other methods, and in PBEsol on a mesh, in VASP (216 atoms): 7,463 s on 32 vCPUs (AMD EPYC)."]}